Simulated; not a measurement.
{"formula": "Ag", "space_group": "Fm-3m", "property": "relaxed structure and ground state", "method": {"name": "BLYP", "program": "dft", "in_general": "The crystal is relaxed with density functional theory in a plane-wave PAW code, using BLYP, a GGA functional, with spin. DFT starts from a learned potential's guess (PET-MAD or PET-OMat) where that lies near the starting structure, and from the starting structure too where the guess goes far. A few collinear magnetic orders are tried wherever a moment survives, and the relaxation keeps the starting symmetry unless such an order lowers it. All this is at 0 K, for perfectly ordered crystals, without zero-point energy, spin–orbit coupling, a Hubbard U or long-range dispersion forces."}, "structure": {"cell": {"a": 4.256}, "sites": [["Ag", "4a", 0, 0, 0]], "relaxed_in": "BLYP", "starting_structure": "a measured one from the Crystallography Open Database", "before_relaxation": {"space_group": "Fm-3m", "cell": {"a": 4.086}, "sites": [["Ag", "4a", 0, 0, 0]]}}, "values": {"volume_Å3_per_atom": 19.27, "density_g_per_cm3": 9.3, "formation_energy_eV_per_atom": 0.0, "band_gap_eV": 0.0, "magnetic_order": "none"}, "measured": ["Measured at 293 K: a = 4.086 Å (Suh et al., Journal of Materials Science, 1988; COD 9013045). The relaxed volume is 13.0% larger."], "notes_on_the_results": {"notes": ["Relaxed Ag: space group Fm-3m, 1 atom in the primitive cell, 19.27 Å³ per atom, 9.30 g/cm³", "Neighbours: Ag has 12 Ag at 3.01 Å [cuboctahedron].", "Formation energy: 0.000 eV per atom, from fcc Ag (space group Fm-3m).", "Magnetism: no moments. No lower state came from starting with parallel spins.", "Band gap (BLYP): none, so it is a metal. The density of states at the Fermi level, averaged over about 0.1 eV, is 0.29 per eV per atom."]}, "run_times": {"this_calculation": ["BLYP single point, 3 runs (1 atom): from 1 s (8×8×8 k-mesh, spin-polarised) to 3 s (14×14×14 k-mesh, spin-polarised, light settings) on 4 vCPUs, summing to 6 s.", "BLYP relaxation, 2 runs (1 atom): 6 s (22×22×22 k-mesh, 4 steps) and 7 s (17×17×17 k-mesh, 8 steps) on 4 vCPUs (AMD EPYC).", "BLYP single point with band energies (1 atom, 13×13×13 k-mesh, bands at 332 k-points): 3 s on 4 vCPUs (AMD EPYC).", "Together these used 88 vCPU-seconds."]}}